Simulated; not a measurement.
{"formula": "Cu2HgSnSe4", "space_group": "I-42m", "property": "surface energy and work function", "of": {"face": "(1 1 0)", "terminations": ["HgSnSe2, with Cu2Se2 at 2.07 Å beneath it as cut", "Cu2Se2, with HgSnSe2 at 2.07 Å beneath it as cut"]}, "method": {"name": "r²SCAN on a slab", "program": "dft", "known_error": "In our r²SCAN tests, work functions were 0.2 eV too low on average and up to 0.7 (37 faces of 16 crystals), and five elements' mean surface energies within 21% of measurement; compounds' are untested."}, "notes": ["The surface stress is rough: in our test on one face of a metal, it went from 0.8 to 1.9 N/m with the mesh and the thickness.", "The cut breaks 4.2 Cu–Se (2.42 Å), 2.1 Hg–Se (2.69 Å) and 2.1 Sn–Se (2.59 Å) bonds per nm², for the two new faces together.", "The slab's two sides differ, so its energy and stress are their means, and any pair of numbers is in the order of the terminations.", "The slab is bare and stoichiometric. A learned potential (PET-OMat) chose its cut and starting positions, from which r²SCAN relaxed it, with its middle held. A reconstruction may have been missed, and no other thickness was tried.", "The values leave out spin–orbit coupling.", "The remaining notes are on the crystal's structure and ground state.", "r²SCAN puts Cu's and Ag's filled d levels too high, so such a compound's gap is typically 0.6 to 1.1 eV too narrow, and can close."], "caution": "Some of these results are doubtful; see the notes after them.", "structure": {"cell": {"a": 5.865, "c": 11.481}, "sites": [["Cu", "4d", 0, 0.5, 0.25], ["Hg", "2a", 0, 0, 0], ["Sn", "2b", 0, 0, 0.5], ["Se", "8i", 0.2426, 0.2426, 0.3582]], "relaxed_in": "r²SCAN", "starting_structure": "a measured one from the Crystallography Open Database", "slab": {"atoms": 24, "thickness_A": 12.4, "surface_cell": {"a": 7.08, "b": 7.08, "gamma": 108.3}}}, "values": {"mean_surface_energy_J_per_m2": 0.39, "work_function_eV": [5.22, 5.42], "mean_tensile_surface_stress_averaged_over_directions_N_per_m": 0.6, "outer_atoms_move_out_from_slab_middle_A": [{"Hg": -0.37, "Se": -0.01, "Sn": 0.29}, {"Se": {"least": 0.04, "greatest": 0.22}, "Cu": -0.54}]}, "ground_state": {"method": "r²SCAN", "program": "dft", "energy_above_hull_meV_per_atom": 0, "magnetic_order": "none"}, "notes_on_the_results": {"notes": ["The atoms of so soft a crystal can stay where the learned potential left them, with forces under the limit, so the outer atoms' moves are unsure."]}, "run_times": {"this_property": ["The learned potential PET-OMat, first guess at the structure, which DFT may not use (8 atoms): 8 s on 4 vCPUs (Intel Xeon).", "The learned potential PET-OMat, screening and relaxations of candidate slabs, 3 runs (at most 112 atoms): from 39 s (1 face) to 3.9 min (13 faces) on 16 vCPUs, summing to 5.3 min.", "r²SCAN relaxation in a fixed cell, 3 runs (cell with vacuum): from 3.5 min (24 atoms, 36 k-points, 4 steps) to 14 min (48 atoms, 21 k-points, 6 steps) on 16 vCPUs (AMD EPYC), summing to 22 min.", "r²SCAN single point, 4 runs: from 59 s (24 atoms, 64 k-points, cell with vacuum) to 7.0 min (48 atoms, 50 k-points, cell with vacuum) on 16 vCPUs (AMD EPYC), summing to 12 min.", "r²SCAN single point, 2 runs (8 atoms): 1.8 min (1,024 k-points) and 3.4 min (1,200 k-points) on 4 vCPUs.", "r²SCAN single point with band energies, 2 runs (cell with vacuum): 3.2 min (24 atoms, 100 k-points, bands at 28 k-points) and 13 min (48 atoms, 50 k-points, bands at 18 k-points) on 16 vCPUs (AMD EPYC).", "Together these used 15 vCPU-hours.", "These runs were for 3 cuts of its faces together."]}}